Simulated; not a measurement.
{"formula": "Pt2ZnIn2", "space_group": "P-3m1", "property": "electric field gradients and quadrupole couplings", "method": {"name": "r²SCAN", "program": "dft", "known_error": "These runs use's own PAW data, which differ from the ground state's."}, "notes": ["The gradients are for atoms at rest. Vzz is the tensor's principal value of largest size. A coupling is the size of eQVzz/h, for the isotope's tabulated quadrupole moment Q (Stone, IAEA, INDC(NDS)-0833, 2021).", "Spin–orbit coupling is left out, which can move the gradients at and beside Pt and In. In our tests it moved some heavy elements' by next to nothing, and Bi's in Bi₂Se₃ by over half.", "We haven't compared a gradient at Pt with measurement, so the known error doesn't cover it."], "caution": "Some of these results are doubtful; see the notes after them.", "values": {"sites": {"Pt": {"Vzz_1e21_V_per_m2": -3.96, "asymmetry": 0.0, "Vzz_axis": "along c (towards a neighbouring In)"}, "Zn": {"Vzz_1e21_V_per_m2": 7.12, "asymmetry": 0.0, "isotope": "67Zn", "quadrupole_coupling_size_MHz": 21.0, "highest_NQR_line_MHz": 6.3}, "In": {"Vzz_1e21_V_per_m2": -10.4, "asymmetry": 0.0, "isotope": "115In", "quadrupole_coupling_size_MHz": 194, "highest_NQR_line_MHz": 32.3}}}, "structure": {"cell": {"a": 4.384, "c": 5.581}, "sites": [["Pt", "2d", "1/3", "2/3", 0.1542], ["Zn", "1a", 0, 0, 0], ["In", "2d", "1/3", "2/3", 0.6504]], "relaxed_in": "r²SCAN", "starting_structure": "a calculated one from the Alexandria database"}, "ground_state": {"method": "r²SCAN", "program": "dft", "energy_above_hull_meV_per_atom": 30, "magnetic_order": "none"}, "notes_on_the_results": {"notes": ["By Löwdin's projections in the DFT code, Pt's d orbitals hold 9.20 electrons, and dxy + dx²−y² − (dxz + dyz)/2 − dz² is +0.06, with z along the axis of Vzz. These counts move charge from anions to cations, so they compare only between sites with like neighbours, and to about 0.03 electron. A positive imbalance makes Vzz more positive, but uneven p orbitals, which aren't counted, often outweigh it.", "The gradient at Pt is what is left of large parts that cancel.", "At Zn and In, a coarser mesh of k-points may change the gradient by up to a quarter, or by 0.04 × 10²¹ V/m² where it is small."]}, "run_times": {"this_property": ["r²SCAN single point with electric field gradients (5 atoms, 4,500 k-points): 98 s on 4 vCPUs (Intel Xeon).", "r²SCAN single point with electric field gradients on a coarser k-mesh as a check (5 atoms, 2,304 k-points): 12 s on 4 vCPUs (Intel Xeon).", "r²SCAN single point (5 atoms, 972 k-points): 13 s on 4 vCPUs (AMD EPYC).", "Together these used 8.2 vCPU-minutes."]}}